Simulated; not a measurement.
{"formula": "Rb3CdPb4", "space_group": "Pmmn", "property": "relaxed structure and formation energy", "method": {"name": "r²SCAN", "program": "our DFT code", "known_error": "On alloys and other crystals with few anions or none in our tests, it missed measured formation enthalpies by 0.05 eV per atom and volumes by 1.5% on average. Its competing phases and elements may have used any of our builds. Put on one zero, their energies agreed within 0.13 meV per atom in nine of ten, but about one magnetic run in fifty ended in another state."}, "notes": ["The hull is built from a list of measured and predicted phases of these elements, in the same method. Most of those were relaxed by a learned potential and then loosely by DFT, which in a few left the potential's cell as it was.", "Without spin–orbit coupling, which lowers free atoms of Tl, Pb, Bi and Po, the cohesive energy is too high.", "The states at the Fermi level are averaged over about 0.1 eV.", "A label such as Rb1 counts that element's sites, in the structure's order.", "The formation energy is relative to bcc Rb, hcp Cd and fcc Pb.", "Our list of phases has no other structure of this formula, so none was compared."], "structure": {"origin_choice": 2, "cell": {"a": 7.267, "b": 13.812, "c": 6.823}, "sites": [["Rb", "2a", 0.25, 0.25, 0.0471], ["Rb", "4e", 0.25, 0.0048, 0.678], ["Cd", "2b", 0.25, 0.75, 0.8041], ["Pb", "4e", 0.25, 0.6331, 0.183], ["Pb", "4f", 0.0075, 0.25, 0.5406]], "relaxed_in": "r²SCAN", "before_relaxation": {"source": "a calculated one from the Alexandria database", "space_group": "Pmmn", "origin_choice": 2, "cell": {"a": 7.317, "b": 13.89, "c": 6.928}, "sites": [["Rb", "2a", 0.25, 0.25, 0.0471], ["Rb", "4e", 0.25, 0.004, 0.6802], ["Cd", "2b", 0.25, 0.75, 0.8031], ["Pb", "4e", 0.25, 0.6332, 0.186], ["Pb", "4f", 0.0122, 0.25, 0.5407]]}}, "values": {"formation_energy_eV_per_atom": -0.28, "energy_above_hull_meV_per_atom": 20, "cohesive_energy_eV_per_atom": 2.1, "band_gap_eV": 0.0, "states_at_fermi_level_per_eV_per_atom": 0.32, "unenhanced_sommerfeld_coefficient_mJ_per_K2_per_mol_of_atoms": 0.74, "density_g_per_cm3": 5.81, "volume_Å3_per_atom": 42.8, "magnetic_order": "none", "formation_energy_with_spin_orbit_eV_per_atom": -0.304, "band_gap_with_spin_orbit_eV": 0.0, "states_at_fermi_level_with_spin_orbit_per_eV_per_atom": 0.35, "dimensions_of_bonding": 3, "is_polar": false, "nearest_neighbours_Å": {"Cd–Pb": 3.01, "Rb–Cd": 3.62}, "neighbours": {"Rb1": "2 Cd at 3.77 Å, 8 Pb (2 at 3.80, 2 at 3.88 and 4 at 4.27 Å) and 2 Rb at 4.22 Å", "Rb2": "1 Cd at 3.62 Å, 8 Pb at 3.88 to 4.26 Å and 3 Rb (1 at 4.22 and 2 at 4.37 Å)", "Cd": "4 Pb (2 at 3.01 and 2 at 3.05 Å) and 4 Rb (2 at 3.62 and 2 at 3.77 Å)", "Pb1": "1 Cd at 3.05 Å, 3 Pb (2 at 3.11 and 1 at 3.23 Å) and 6 Rb at 3.88 to 4.27 Å", "Pb2": "1 Cd at 3.01 Å, 4 Pb (2 at 3.11, 1 at 3.52 and 1 at 3.74 Å) and 6 Rb at 3.80 to 4.26 Å"}, "lowest_mixture_of_other_formulas": [{"formula": "RbPb", "space_group": "I4_1/acd", "share_of_atoms": 0.515, "formation_energy_eV_per_atom": -0.366, "structure_is_from": "the Materials Project"}, {"formula": "Rb4Pb9", "space_group": "P2_1/m", "share_of_atoms": 0.35, "formation_energy_eV_per_atom": -0.284, "structure_is_from": "the Materials Project"}, {"formula": "RbCd13", "space_group": "Fm-3c", "share_of_atoms": 0.135, "formation_energy_eV_per_atom": -0.089, "structure_is_from": "the Materials Project"}], "energy_above_that_mixture_meV_per_atom": 20}, "notes_on_the_results": {"notes": ["DFT reaches this structure both by itself and after a learned potential has taken the relaxation's first steps. No distortion of lower symmetry was looked for, except any that an order of spins or orbitals brings, so the crystal may be unstable against one.", "The values with spin–orbit coupling rest on a further run, with no atom moved. All the others leave it out. In our tests on six compounds, our DFT code and VASP differed by 0.01 eV per atom on average in the coupling's effect on the formation energy. The coupling's change in the states at the Fermi level is only rough, above all near a band's edge, since its tetrahedra aren't corrected for the bands' curvature.", "No moments survive from a start with parallel spins."]}, "run_times": {"relaxation_and_ground_state": ["The learned potential PET-MAD, first guess at the structure, which DFT may not use (16 atoms): 9 s on 4 vCPUs (AMD EPYC).", "Our DFT code, r²SCAN single point, 3 runs (16 atoms): from 27 s (18 k-points, spin-polarised) to 36 s (48 k-points, light settings) on 4 vCPUs (Intel Xeon), summing to 95 s.", "Our DFT code, r²SCAN single point (16 atoms, 48 k-points, spin-polarised, light settings): 14 s on 16 vCPUs (Intel Xeon).", "Our DFT code, r²SCAN relaxation, 3 runs (16 atoms): from 12 s (24 k-points, 4 steps) to 67 s (64 k-points, 8 steps) on 16 vCPUs (Intel Xeon), summing to 2.1 min.", "Our DFT code, r²SCAN single point with band energies (16 atoms, 64 k-points, bands at 85 k-points): 47 s on 16 vCPUs (Intel Xeon).", "Our DFT code, r²SCAN single point with density of states (16 atoms, 32 k-points, 256-point k-mesh for the density of states): 30 s on 16 vCPUs (AMD EPYC).", "Our DFT code, r²SCAN+SOC single point with density of states (16 atoms, 32 k-points, 256-point k-mesh for the density of states): 76 s on 16 vCPUs (Intel Xeon).", "Together these used 86 vCPU-minutes."]}}